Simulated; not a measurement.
{"formula": "ScPd2Ga", "space_group": "Fm-3m", "property": "shifts of the vibrations at Γ with pressure", "method": {"name": "harmonic modes at Γ, from force constants by perturbation theory in r²SCAN, in cells with 2% less and more volume, with the shape and atoms relaxed", "program": "The DFT code, with our own scripts for the modes and their slopes", "known_error": "In our only test on a metal, Sb, the slope was nearly twice the measured one, while in 14 insulators without moments, half of 62 measured slopes, all under 10 cm⁻¹ per GPa, were met within 0.4."}, "notes": ["A Grüneisen parameter is −d ln ν/d ln V, and a slope is that times the frequency over the bulk modulus, both at zero pressure and 0 K.", "In our tests, two codes' Grüneisen parameters differed by up to 0.15 for lines above 170 cm⁻¹, and mostly by up to 0.4 for those from 90 to 150, and none under 90 was compared. For a line near 90 cm⁻¹ that pressure softens fast, they were −5.9 and −4.4.", "In our tests on 20 non-magnetic metals in r²SCAN, 1.5 times the k-points along each axis changed the highest line's Grüneisen parameter by 3% or less in 18, and by 10 and 14% in the other two.", "The k-points can move a metal's low modes far: in our tests a denser mesh raised one by half in one metal, and made a large imaginary one real in another.", "Wavevectors q are in the reciprocal axes of the conventional cell."], "caution": "Some of these results are doubtful; see the notes after them.", "structure": {"cell": {"a": 6.336}, "sites": [["Sc", "4a", 0, 0, 0], ["Pd", "8c", 0.25, 0.25, 0.25], ["Ga", "4b", 0.5, 0.5, 0.5]], "relaxed_in": "r²SCAN", "starting_structure": "a measured one from the Crystallography Open Database"}, "values": {"highest_mode_slope_cm-1_per_GPa": 3.2, "highest_mode_gruneisen_parameter": 1.92, "least_gruneisen_parameter_of_modes_from_50_cm-1": 1.92, "modes": [{"frequency_cm-1": 95, "symmetry": "T2g", "allowed_in": "Raman", "gruneisen_parameter": 4.0, "slope_cm-1_per_GPa": 2.7, "kinetic_energy_and_motion": "Pd 100%"}, {"frequency_cm-1": 147, "symmetry": "T1u", "allowed_in": "infrared", "gruneisen_parameter": 2.9, "slope_cm-1_per_GPa": 3.0, "kinetic_energy_and_motion": "Ga 74%, Pd 26%"}, {"frequency_cm-1": 234, "symmetry": "T1u", "allowed_in": "infrared", "gruneisen_parameter": 1.92, "slope_cm-1_per_GPa": 3.2, "kinetic_energy_and_motion": "Sc 86%"}], "bulk_modulus_GPa": 142}, "ground_state": {"method": "r²SCAN", "program": "dft", "energy_above_hull_meV_per_atom": 0, "magnetic_order": "none"}, "notes_on_the_results": {"notes": ["If it's really a metal, free electrons largely hide the infrared lines.", "Its harmonic spectrum, by frozen waves, has a mode of 27i cm⁻¹ at q = (1/2, 1/2, 0), so the crystal may distort at 0 K, and all of this is for the undistorted structure.", "The remaining notes are on the crystal's structure and ground state.", "Learned potentials relaxed some other structures of this formula and put them higher, and DFT didn't calculate them, so one may still be lower."]}, "run_times": {"this_property": ["r²SCAN relaxation in a fixed cell, 3 runs (4 atoms, 15×15×15 k-mesh, 1 step): 10 to 12 s each on 4 vCPUs (AMD EPYC), summing to 33 s.", "r²SCAN DFPT Γ-point phonons with their ground state, 3 runs (4 atoms, 15×15×15 k-mesh): 2.0 to 2.2 min each on 16 vCPUs (AMD EPYC), summing to 6.5 min.", "Together these used 1.8 vCPU-hours."]}}